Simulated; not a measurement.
{"formula": "GdHAt2", "space_group": "P6_3/mmc", "property": "refractive index and optical absorption", "method": {"name": "r²SCAN+rVV10 by independent particles, moved to HSE06's gap, without excitons, local fields, phonons or spin–orbit coupling", "program": "dft", "known_error": "We have no test on magnets, and in our tests on 54 other crystals with direct gaps over 1.2 eV, it missed the refractive index measured below the gap by 3% on average."}, "notes": ["In a magnet one shift for all transitions is crude, and those within an ion's own shell, which colour many such crystals, are missing. Local fields would lower the index and the absorption most for light polarised perpendicular to its layers. In our tests on four layered semiconductors, that index less the one within the layers was 0.2 to 0.6 too high, so a large birefringence may be half the real one, and a small one many times too small or of the wrong sign. If p, d or f levels of At form a band edge, spin–orbit coupling mixes them, which can brighten a weak or forbidden transition, though not one that parity forbids. r²SCAN+rVV10 misplaces the f levels of Gd, so the transitions from or to them are unreliable.", "The onsets rest on HSE06's gap, which is too narrow in such halides, and leave out excitons, which lower a real edge and so take back part of that error. In our tests on five, that gap lay from 1.5 eV under the measured edge of absorption to 0.3 above it.", "The remaining notes are on the crystal's structure and ground state.", "Nearly all the compounds of At from which the hull is built are copies of like elements' compounds, so a missing competing phase is likelier than usual.", "Spin–orbit coupling, left out unless a result names it, is strong in At. In our r²SCAN tests it raised four astatides' formation energies by 0.2 eV per At atom, lowered KAtF₄'s by as much, and narrowed the astatides' gaps by up to 0.9 eV.", "The gap in r²SCAN+rVV10 is typically 20 to 30% too narrow, by our tests.", "With spin–orbit coupling a gap in r²SCAN+rVV10 is usually too narrow, so it needn't be nearer the real one than the gap without.", "r²SCAN+rVV10 can choose the wrong magnetic order, or give one to a crystal that really has none."], "caution": "Some of these results are doubtful; see the notes after them.", "values": {"refractive_index_at_long_wavelengths": 2.4, "electronic_permittivity": 5.77, "refractive_index_at_589_nm": 2.52, "birefringence_at_long_wavelengths": 0.007, "birefringence_at_589_nm": 0.003, "abbe_number": 16, "onset_of_direct_absorption_at_1_per_μm_eV": 3.5, "onset_above_band_gap_eV": 0.25, "onset_of_direct_absorption_at_10_per_μm_eV": 3.9, "direct_absorption_at_589_nm_per_μm": 0, "efficiency_of_an_ideal_solar_cell_0.5_μm_thick_by_direct_absorption_percent": 1.2}, "structure": {"cell": {"a": 4.085, "c": 15.925}, "sites": [["Gd", "2b", 0, 0, 0.25], ["H", "2c", "1/3", "2/3", 0.25], ["At", "4f", "1/3", "2/3", 0.6109]], "relaxed_in": "r²SCAN+rVV10", "starting_structure": "a guess, made by putting other elements into another crystal's structure, with its cell estimated from like compounds, by learned potentials and a fit to DFT's volumes"}, "ground_state": {"method": "r²SCAN+rVV10", "program": "dft", "energy_above_hull_meV_per_atom": 0, "magnetic_order": "antiferromagnetic"}, "notes_on_the_results": {"notes": ["Every transition is moved up by 0.93 eV, which makes the least direct gap 3.39 eV, as in HSE06. The band gap in HSE06 is 3.25 eV, and without phonons nothing is absorbed between the two.", "The transition across r²SCAN+rVV10's least direct gap is weak: its Kane energy 2|p|²/m is 0.02 eV, as a mean over polarisations (0.03 across c and 0.00 along c). That is summed over the 4 transitions within about 0.03 eV of the lowest. The first transition at that point whose mean Kane energy is 1 eV or more lies 0.97 eV higher.", "The polarisations' onsets lie close together: their spread, from where one reaches 1 per μm to where all do, is 0.02 eV.", "Up to 10 eV, the mean ε₂, smoothed by 0.1 eV, has peaks of 10 at 6.7 eV and 5.4 at 9.1 eV.", "The order of its spins splits polarisations that the given structure makes alike, so the spread of the onsets is unsure, and the birefringence may owe something to that order.", "Spin–orbit coupling, which is left out, narrows the band gap by an estimated 0.80 eV, and may move the onsets by as much. The Abbe number would be lower, with the edge so near to blue light. A solar cell's efficiency could be far from this one.", "The remaining notes are on the crystal's structure and ground state.", "The ground state's band edges weren't searched for again with spin–orbit coupling, so its gap with that may be too wide."]}, "run_times": {"this_property": ["HSE06 single point with band energies (32 atoms, 4 k-points, bands at 9 k-points, spin-polarised): 5.7 min on 32 vCPUs (Intel Xeon).", "r²SCAN+rVV10 single point with independent-particle optics (32 atoms, 108 k-points, 258 empty bands, k·p interpolation between the k-points, spin-polarised): 2.7 h on 32 vCPUs (Intel Xeon).", "r²SCAN+rVV10 single point with independent-particle optics (32 atoms, 108 k-points, 1 k-point for the optics, 155 empty bands, spin-polarised): 2.6 min on 16 vCPUs (AMD EPYC).", "Together these used 89 vCPU-hours."]}}